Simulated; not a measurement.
{"formula": "Mo2Co", "space_group": "I4/mcm", "property": "orbital make-up of the electronic states", "method": {"name": "r²SCAN, with Löwdin's projections of the states", "program": "our DFT code", "known_error": "In our tests on 61 crystals, our DFT code and VASP agreed within 0.05 eV on a centre and 1 point on a share nine times in ten, but another choice of orbitals often changes a share by 10 to 60% of itself, and typically moves a centre by 0.1 eV, or by 0.3 for an early metal's d and 0.7 for a metal's p."}, "notes": ["Our DFT code projects the states on free atoms' orbitals, made orthogonal by Löwdin's method, and our own script averages over energy, so counts and shares are approximate.", "A shell's centre is the mean energy of the middle 80% of its filled states, over all its element's atoms, and its marks are the means around their 10% and 90% points. Its count includes its share of the bonds, so a formally empty shell has one too.", "Energies are from the Fermi level, and states are counted down to −12 eV, or −17 for Mo 4d. A shell may have gaps between its marks, so its centre is a mean and needn't be a level. Weight in a distant band can pull a mark far out, and the centre too.", "Densities of states are of both spins, and are converged to about 5%, except beside narrow peaks and in dips. Those at the Fermi level are averaged over about 0.1 eV, so beside a steep edge they take in its tail.", "The rest of the states lies in shells that aren't named, such as most elements' outer s, or in no orbital, as between the atoms. Most metals' empty p shells aren't projected on, so their neighbours' counts and shares take in part of that weight.", "The remaining notes are on the crystal's structure and ground state.", "r²SCAN puts the magnetic metals Cr, Fe and Co too low in energy beside many of their compounds, so one that has been made can seem unstable, most of all where that element is among its competing phases."], "caution": "The crystal's structure or ground state is in some doubt; see the notes after the results.", "structure": {"cell": {"a": 5.901, "c": 4.789}, "sites": [["Mo", "8h", 0.1567, 0.6567, 0], ["Co", "4a", 0, 0, 0.25]], "relaxed_in": "r²SCAN", "starting_structure": "a calculated one from the Alexandria database"}, "values": {"filled_shells": {"Mo 4d": {"electrons_per_atom": 5.2, "centre_eV": -2.61, "lower_mark_eV": -4.7, "upper_mark_eV": -0.6}, "Co 3d": {"electrons_per_atom": 7.7, "centre_eV": -2.59, "lower_mark_eV": -4.3, "upper_mark_eV": -0.9}}, "states_at_the_fermi_level_per_eV_per_atom": 0.91, "mean_states_per_eV_per_atom_in_ranges_from_the_fermi_level": {"−1.5 to 0 eV": 1.17, "−0.3 to 0 eV": 0.94, "0 to 0.3 eV": 0.84, "0 to 1.5 eV": 0.96}, "shares_at_the_fermi_level_percent": {"Mo 4d": 64, "Co 3d": 27, "the rest": 9}, "states_at_the_fermi_level_per_eV_per_atom_of_its_element": {"Mo 4d": 0.87, "Co 3d": 0.75}}, "ground_state": {"method": "r²SCAN", "program": "our DFT code", "energy_above_hull_meV_per_atom": 126, "magnetic_order": "antiferromagnetic"}, "notes_on_the_results": {"notes": ["Within 1.5 eV of the Fermi level the density of states, per eV and atom and averaged over about 0.1 eV, is highest (1.54) at −1.35 eV. Within 1.5 eV of the Fermi level it is lowest (0.74) at +0.35 eV.", "The remaining notes are on the crystal's structure and ground state.", "DFT often gives a metal weak moments that the real one lacks, so this one's may not be real."]}, "run_times": {"this_property": ["Our DFT code, r²SCAN single point with density of states (12 atoms, 288 k-points, 1,694-point k-mesh for the density of states, spin-polarised): 55 s on 16 vCPUs (AMD EPYC)."]}}